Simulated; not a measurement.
{"formula": "NaTl2VBr6", "space_group": "R-3", "property": "orbital make-up of the electronic states", "method": {"name": "r²SCAN+U+rVV10 (U = 1 eV on V), with Löwdin's projections of the states", "program": "our DFT code", "known_error": "In our tests on eleven compounds of Cr to Ni, VASP's U, which acts on other orbitals than our DFT code's, gave the d states 1 to 9 points more of the valence edge, in one made the lowest empty state another band's, and moved the d states' centre up by up to 0.4 eV and the anion's p down by up to 0.6 in the five where those were compared, while another choice of orbitals often changes a share by 10 to 60% of itself."}, "notes": ["Our DFT code projects the states on free atoms' orbitals, made orthogonal by Löwdin's method, and our own script averages over energy, so counts and shares are approximate.", "A shell's centre is the mean energy of the middle 80% of its filled states, over all its element's atoms, and its marks are the means around their 10% and 90% points. Its count includes its share of the bonds, so a formally empty shell has one too.", "Energies are from the valence-band top, and states are counted down to −17 eV. A shell may have gaps between its marks, so its centre is a mean and needn't be a level. Weight in a distant band can pull a mark far out, and the centre too.", "The U lowers the filled states of the shell that it acts on and raises the empty ones, so these figures depend on its size.", "The shares of the highest filled and the lowest empty state are means over any states that are degenerate with them. Those within 0.3 eV can differ, since a flatter band nearby can outweigh that state.", "The rest of the states lies in shells that aren't named, such as most elements' outer s, or in no orbital, as between the atoms. Most metals' empty p shells aren't projected on, so their neighbours' counts and shares take in part of that weight.", "These states are calculated without spin–orbit coupling, which would split Br 4p and Tl 6p.", "The remaining notes are on the crystal's structure and ground state.", "In our tests on five chlorides and bromides, the gap in r²SCAN with a U was up to 1.5 eV too narrow.", "r²SCAN+U+rVV10 can choose the wrong magnetic order, or give one to a crystal that really has none."], "caution": "The crystal's structure or ground state is in some doubt; see the notes after the results.", "structure": {"cell": {"a": 7.659, "c": 17.471}, "sites": [["Na", "3a", 0, 0, 0], ["Tl", "6c", 0, 0, 0.2549], ["V", "3b", 0, 0, 0.5], ["Br", "18f", 0.0283, 0.4441, 0.2494]], "relaxed_in": "r²SCAN+U+rVV10 (U = 1 eV on V)", "starting_structure": "a calculated one from the Alexandria database"}, "values": {"filled_shells": {"Tl 6s": {"electrons_per_atom": 2.0, "centre_eV": -3.5, "lower_mark_eV": -4.5, "upper_mark_eV": -0.6}, "Tl 6p": {"electrons_per_atom": 0.8, "centre_eV": null, "lower_mark_eV": null, "upper_mark_eV": -0.9}, "V 3d": {"electrons_per_atom": 3.4, "centre_eV": -1.78, "lower_mark_eV": -3.7, "upper_mark_eV": -0.1}, "Br 4p": {"electrons_per_atom": 5.5, "centre_eV": -1.84, "lower_mark_eV": -3.5, "upper_mark_eV": -0.6}}, "shares_within_0.3_eV_of_the_valence_band_top_percent": {"Br 4p": 54, "V 3d": 35, "Tl 6s": 8, "Tl 6p": 1, "the rest": 1}, "shares_within_0.3_eV_of_the_conduction_band_bottom_percent": {"V 3d": 84, "Br 4p": 13, "Tl 6p": 2, "the rest": 1}, "shares_of_the_highest_filled_state_percent": {"Br 4p": 50, "V 3d": 41, "Tl 6s": 8, "the rest": 1}, "shares_of_the_lowest_empty_state_percent": {"V 3d": 89, "Br 4p": 6, "Tl 6p": 4, "the rest": 1}, "other_spins_edge_below_the_valence_band_top_eV": 0.23, "other_spins_edge_above_the_conduction_band_bottom_eV": 1.26, "top_and_bottom_have_opposite_spins": false}, "ground_state": {"method": "r²SCAN+U+rVV10", "program": "our DFT code", "energy_above_hull_meV_per_atom": 18, "magnetic_order": "ferromagnetic", "kind_of_order_is_decided_in_this_method": false}, "notes_on_the_results": {"notes": ["Part of Tl 6p lies far down, among the s bands, which pull its lower mark down to −14.2 eV, and can pull its centre too, which comes out at −4.01 eV, so neither is given as a value.", "The remaining notes are on the crystal's structure and ground state.", "The magnetic order is undecided, since the lowest states are too close to rank with confidence. The spins lie 7.3 Å or more apart and hardly couple, so they would be paramagnetic at all but the lowest temperatures.", "The gap depends on the order: in r²SCAN+U+rVV10 and on the same k-points, another state, with opposed spins and no net moment, has a gap that is 0.15 eV wider.", "The electrons with a U may settle in several states, and this is the lowest that a search found in this cell."]}, "run_times": {"this_property": ["Our DFT code, r²SCAN+U+rVV10 single point with density of states (10 atoms, 4×4×4 k-mesh, 9×9×9 k-mesh for the density of states, spin-polarised): 60 s on 16 vCPUs (Intel Xeon)."]}}